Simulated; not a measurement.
{"formula": "BaAg2SbTe4", "space_group": "I222", "property": "optical response and colour of a metal", "method": {"name": "r²SCAN+rVV10", "program": "dft", "known_error": "In our tests on 21 metals, its reflectance near 633 nm missed the measured one by 4 percentage points in the median, but by 19 to 28 in copper, TiN and AuAl₂, and in an earlier test by 38 in VN."}, "notes": ["The spectrum is that of independent particles, without local fields or spin–orbit coupling. The free electrons' damping isn't calculated, but taken as 0.1 eV. The transitions between bands are smeared by 0.1 eV, and their lifetimes, which would smooth peaks and dips, are left out.", "A reflectance is a flat surface's at normal incidence, and the colour is that of its mirror reflection in daylight. They and ε are means over polarisations. The film is free-standing and has that mean ε, and the sunlight is AM1.5G. The sphere is far smaller than the wavelength, and a value for a range is a mean over photon energy. The dip is the lowest clear local minimum from 390 to 750 nm, and its place is only rough.", "r²SCAN+rVV10 puts the filled d bands of Ag too high, so any transitions from them begin too low, in a true metal by some tenths of an eV.", "The lowest plasmon is taken as the first energy at which ε₁ rises through zero with an ε₂ under 2, or under 5 if that zero is sharp. The strongest peak of energy loss can lie far higher. Over 8 eV ε₁ often grazes zero, so the plasmon can be many eV wide, and another zero could have counted. Its energy hasn't been tested against measurement."], "values": {"unscreened_plasma_energy_of_free_electrons_eV": 1.98, "least_unscreened_plasma_energy_over_polarisations_eV": 1.65, "polarisation_of_plasmon_and_onset": "along b", "lowest_plasmon_eV": 12.58, "interband_onset_eV": null, "reflectance_percent": {"450 nm": 35, "550 nm": 33, "633 nm": 35, "650 nm": 35}, "permittivity_at_633_nm": {"ε1": 8.0, "ε2": 9.5}, "dip_in_reflectance": {"wavelength_nm": 510, "reflectance_percent": 29}, "interband_ε2": {"0.5 eV": 4.1, "0.75 eV": 3.9, "1 eV": 7.5, "1.25 eV": 7.4, "1.5 eV": 11, "2 eV": 9.8, "3 eV": 11, "5 eV": 7.8}, "colour_CIELAB": {"L*": 64, "a*": 6, "b*": -2, "C*": 6}, "sunlight_absorbed_by_an_opaque_piece_percent": 65, "daylight_through_a_10_nm_film_percent": 45, "width_of_hyperbolic_range_eV": 0.0, "absorption_of_a_small_sphere_in_water_um2_per_um3": {"400 to 700 nm": 12, "700 to 1350 nm": 4.6}, "mean_interband_ε2_from_800_to_2500_nm": 6.7}, "structure": {"cell": {"a": 7.587, "b": 8.058, "c": 8.777}, "sites": [["Ag", "4i", 0, 0, 0.3331], ["Ba", "2b", 0.5, 0, 0], ["Sb", "2d", 0, 0.5, 0], ["Te", "8k", 0.217, 0.2927, 0.1883]], "relaxed_in": "r²SCAN+rVV10", "starting_structure": "a calculated one from the Alexandria database"}, "ground_state": {"method": "r²SCAN+rVV10", "program": "dft", "energy_above_hull_meV_per_atom": 119, "magnetic_order": "none"}, "notes_on_the_results": {"notes": ["The free electrons' plasma energy is 1.98 eV (2.1 along a, 2.2 along b and 1.6 along c). The plasmon is given for light polarised along b, where the crystal conducts best. That polarisation's ε₁ first rises through zero at 0.54 eV, but with an ε₂ of 5.9 that is too damped to count as a plasmon. The lowest zero that is sharp, or has little loss, is the plasmon at 12.58 eV.", "Up to 8 eV, the mean ε₂ of the transitions between bands has local peaks of 12 at 1.6 eV, 11 at 3.4 eV and 8.6 at 4.7 eV. For light polarised along b, the ε₂ of the transitions between bands is already over 1 at 0.3 eV, the lowest energy that is looked at, so no onset is given. A clear window, in which it stays under 1 just above the plasmon, is looked for only where the plasmon lies under 5 eV.", "At 633 nm, by axis, ε is 7.8 + 13i along a, 9.3 + 9.1i along b and 7.0 + 6.7i along c. Depending on the polarisation, it reflects 40% along a, 35% along b and 30% along c, a contrast of 11 points by the unrounded values.", "Between 0.5 and 5 eV, a small sphere of it in water absorbs with its most prominent peak at 2.28 eV, where its cross-section for each volume is 13 μm² per μm³ and ε is 2.5 + 9.8i for the polarisation that absorbs most. By 5 eV that cross-section has risen further, to 55. The sphere's plasmon needs ε₁ near −3.5 and a small ε₂.", "From 4.74 eV to 5.64 eV, ε₁ is negative for one polarisation and positive for another, and that is the widest of several such stretches. But to count as hyperbolic it has to be larger in size than ε₂ in both, and no such range is 0.05 eV wide. Within that stretch it comes nearest at 5.32 eV, where ε is −1.2 + 6.6i along a, −0.84 + 7.4i along b and 1.9 + 7.7i along c."]}, "run_times": {"this_property": ["r²SCAN+rVV10 single point with independent-particle optics (8 atoms, 6×6×6 k-mesh, 141 bands, k·p interpolation between the k-points): 4.9 min on 4 vCPUs (Intel Xeon)."]}}